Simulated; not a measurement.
{"formula": "Ti2NbIr", "space_group": "P4_2/mmc", "property": "relaxed structure and formation energy", "method": {"name": "r²SCAN", "program": "dft", "known_error": "On alloys and other crystals with few anions or none in our tests, it missed measured formation enthalpies by 0.05 eV per atom and volumes by 1.5% on average. Its competing phases and elements may have used any of our builds. Put on one zero, their energies agreed within 0.13 meV per atom in nine of ten, but about one magnetic run in fifty ended in another state."}, "notes": ["A learned potential took the relaxation's first steps, and DFT finished it. No distortion of lower symmetry was looked for, except any that an order of spins or orbitals brings, so the crystal may be unstable against one.", "The values with spin–orbit coupling rest on a further run, with no atom moved and the spins started along c. All the others leave it out.", "The hull is built from a list of measured and predicted phases of these elements, in the same method. Most of those were relaxed by a learned potential and then loosely by DFT, which in a few left the potential's cell as it was.", "In our tests the cohesive energies of 22 transition metals missed by 0.4 eV per atom on average, and a compound carries its elements' errors in proportion.", "The states at the Fermi level are averaged over about 0.1 eV.", "The formation energy is relative to ω-Ti (lower in r²SCAN than its usual form), bcc Nb and fcc Ir."], "caution": "Some of these results are doubtful; see the notes after them.", "values": {"formation_energy_eV_per_atom": -0.596, "energy_above_hull_meV_per_atom": 0, "cohesive_energy_eV_per_atom": 6.33, "band_gap_eV": 0.0, "states_at_fermi_level_per_eV_per_atom": 0.72, "unenhanced_sommerfeld_coefficient_mJ_per_K2_per_mol_of_atoms": 1.7, "density_g_per_cm3": 9.8, "volume_Å3_per_atom": 16.14, "magnetic_order": "antiferromagnetic", "kind_of_order_is_decided_in_this_method": false, "net_moment_μB_per_formula_unit": 0.0, "formation_energy_with_spin_orbit_eV_per_atom": -0.604, "band_gap_with_spin_orbit_eV": 0.0, "states_at_fermi_level_with_spin_orbit_per_eV_per_atom": 0.73, "dimensions_of_bonding": 3, "is_polar": false, "nearest_neighbours_Å": {"Nb–Nb": 2.51, "Ti–Ti": 2.53, "Ti–Ir": 2.81}, "neighbours": {"Ti": "6 Ti (1 at 2.53, 1 at 2.54 and 4 at 3.08 Å), 4 Ir (2 at 2.81 and 2 at 2.83 Å) and 4 Nb at 3.10 Å", "Nb": "2 Nb at 2.51 Å (180° apart), 4 Ir at 2.83 Å and 8 Ti at 3.10 Å", "Ir": "8 Ti (4 at 2.81 and 4 at 2.83 Å) and 4 Nb at 2.83 Å [icosahedron]"}, "lowest_mixture_of_other_formulas": [{"formula": "Ti3Nb3Ir2", "space_group": "R32", "share_of_atoms": 0.5, "formation_energy_eV_per_atom": -0.582, "structure_is_from": "OQMD"}, {"formula": "Ti5NbIr2", "space_group": "P-4m2", "share_of_atoms": 0.5, "formation_energy_eV_per_atom": -0.608, "structure_is_from": "OQMD"}], "energy_above_that_mixture_meV_per_atom": -1}, "structure": {"cell": {"a": 5.071, "c": 5.02}, "sites": [["Ti", "4j", 0.2492, 0, 0], ["Nb", "2f", 0.5, 0.5, 0.25], ["Ir", "2c", 0, 0.5, 0]], "relaxed_in": "r²SCAN", "before_relaxation": {"source": "a calculated one from the Open Quantum Materials Database", "space_group": "P4_2/mmc", "cell": {"a": 5.037, "c": 5.1}, "sites": [["Ti", "4j", 0.2499, 0, 0], ["Nb", "2f", 0.5, 0.5, 0.25], ["Ir", "2c", 0, 0.5, 0]]}}, "notes_on_the_results": {"notes": ["Another structure of this formula, one from OQMD in space group Ama2, lies 1 meV per atom below the crystal, which counts as a tie, and has nearly the same volume.", "The magnetic order is undecided, since the lowest states are too close to rank with confidence. DFT often gives a metal weak moments that the real one lacks, so this one's may not be real."]}, "run_times": {"relaxation_and_ground_state": ["The learned potential PET-MAD, first guess at the structure, which DFT may not use (8 atoms): 9 s on 4 vCPUs (Intel Xeon).", "r²SCAN single point, 11 runs: from 7 s (8 atoms, 250 k-points, light settings) to 43 s (16 atoms, 128 k-points, spin-polarised, light settings) on 4 vCPUs, summing to 4.2 min.", "r²SCAN single point (8 atoms, 686 k-points, spin-polarised): 13 s on 16 vCPUs (AMD EPYC).", "r²SCAN relaxation (8 atoms, 288 k-points, spin-polarised, 6 steps): 10 s on 16 vCPUs (AMD EPYC).", "r²SCAN single point, 3 runs (spin-polarised, light settings): from 54 s (16 atoms, 5×5×5 k-mesh) to 65 s (8 atoms, 250 k-points) on 4 vCPUs (AMD EPYC), summing to 2.9 min.", "r²SCAN single point (16 atoms, 128 k-points, spin-polarised, light settings): 29 s on 16 vCPUs (AMD EPYC).", "r²SCAN single point with band energies (8 atoms, 686 k-points, bands at 280 k-points, spin-polarised): 18 s on 16 vCPUs (AMD EPYC).", "r²SCAN single point with density of states (8 atoms, 128 k-points, 1,024-point k-mesh for the density of states, spin-polarised): 13 s on 16 vCPUs (AMD EPYC).", "r²SCAN+SOC single point with density of states (8 atoms, 128 k-points, 1,024-point k-mesh for the density of states): 18 s on 16 vCPUs (AMD EPYC).", "Together these used 56 vCPU-minutes."]}}